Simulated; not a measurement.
{"formula": "BeS", "space_group": "R3m", "property": "point defect", "of": {"defect": "O on S's site", "site": ["S", "3a", 0, 0, 0.4959]}, "method": {"name": "r²SCAN supercell at one k-point, searched from several starting structures in PBEsol, corrected for its size, and set against HSE06's band edges", "program": "VASP 6.6.1, with our DFT code for the band edges and the permittivity, and pydefect 0.10.1 for the correction", "known_error": "This sort of defect wasn't checked systematically, but donors' levels deeper than 0.1 eV were 0.4 eV from measured ones on average, and anion vacancies' 0.6 eV; formation energies were 0.5 eV off for Schottky and Frenkel pairs, nearly all in halides, and a like calculation of neutral oxygen vacancies was 0.8 eV off."}, "notes": ["Charges from +2 to −2 were calculated, in a supercell of 640 atoms whose images lie 13.8 Å apart. There, at one mean-value k-point, away from Γ, VASP relaxed 16 defect structures with PBEsol, and then, with r²SCAN, the best at each charge that the defect held. A relaxation stops, often at its first step in the second functional, once it is predicted to gain under 4 meV more in the first or 8 meV in the second, and that gain is counted. One that runs out of steps may have up to 50 meV left. The size correction (after Kumagai and Oba) uses a static permittivity of 7.1. Of three sites it is on the one that is lowest at a charge of 0, by 0.01 and 0.01 eV in PBEsol. Its other charges were started only there, and on another site its levels may differ. Of the 20 sites that S has, only three were calculated.", "An electron that might trap itself beside it wasn't sought. Only the nearest neighbours are listed, so longer bonds may be left out.", "The remaining notes are on the crystal's structure and ground state.", "The gap in r²SCAN is typically 20 to 30% too narrow, by our tests."], "caution": "Some of these results are doubtful; see the notes after them.", "structure": {"cell": {"a": 3.442, "c": 168.76}, "sites": [["Be", "3a", 0, 0, 0], ["Be", "3a", 0, 0, 0.0334], ["Be", "3a", 0, 0, 0.0668], ["Be", "3a", 0, 0, 0.1168], ["Be", "3a", 0, 0, 0.1668], ["Be", "3a", 0, 0, 0.2167], ["Be", "3a", 0, 0, 0.2667], ["Be", "3a", 0, 0, 0.3167], ["Be", "3a", 0, 0, 0.3834], ["Be", "3a", 0, 0, 0.4335], ["Be", "3a", 0, 0, 0.4834], ["Be", "3a", 0, 0, 0.5334], ["Be", "3a", 0, 0, 0.5834], ["Be", "3a", 0, 0, 0.6334], ["Be", "3a", 0, 0, 0.6834], ["Be", "3a", 0, 0, 0.7501], ["Be", "3a", 0, 0, 0.8001], ["Be", "3a", 0, 0, 0.8501], ["Be", "3a", 0, 0, 0.9001], ["Be", "3a", 0, 0, 0.95], ["S", "3a", 0, 0, 0.0125], ["S", "3a", 0, 0, 0.0459], ["S", "3a", 0, 0, 0.0793], ["S", "3a", 0, 0, 0.1293], ["S", "3a", 0, 0, 0.1793], ["S", "3a", 0, 0, 0.2292], ["S", "3a", 0, 0, 0.2792], ["S", "3a", 0, 0, 0.3292], ["S", "3a", 0, 0, 0.396], ["S", "3a", 0, 0, 0.446], ["S", "3a", 0, 0, 0.4959], ["S", "3a", 0, 0, 0.5459], ["S", "3a", 0, 0, 0.5959], ["S", "3a", 0, 0, 0.6458], ["S", "3a", 0, 0, 0.6959], ["S", "3a", 0, 0, 0.7626], ["S", "3a", 0, 0, 0.8126], ["S", "3a", 0, 0, 0.8626], ["S", "3a", 0, 0, 0.9126], ["S", "3a", 0, 0, 0.9625]], "relaxed_in": "r²SCAN", "starting_structure": "a guess, made by putting other elements into another crystal's structure, and relaxing or resizing it with learned potentials"}, "values": {"stable_charges": null, "transition_levels": null, "formation_energy_with_fermi_level_at_valence_band_top_eV": null, "formation_energy_with_fermi_level_in_mid_gap_eV": null}, "ground_state": {"method": "r²SCAN", "program": "our DFT code", "energy_above_hull_meV_per_atom": 0, "magnetic_order": "none"}, "notes_on_the_results": {"notes": ["The band edges are HSE06's, by our DFT code, 4.1 eV apart. Aligned by the mean electrostatic potential, HSE06's valence-band top lies 0.45 eV below r²SCAN's, and its conduction-band bottom 0.05 eV above r²SCAN's, whose gap is 3.61 eV with the supercell's settings. Unless it is said below, a deep level stays put while those edges move, so its depth changes by that edge's shift.", "The defect's levels aren't settled, since at a charge of +2 and −2 a run didn't finish or didn't settle.", "The study goes on without counting those runs of the defect, so none of the numbers below is settled. That leaves no calculated state at a charge of +2 and −2, though one there may be stable. It may lie far lower, so any formation energy below may be far too high, and any charge beyond those that were calculated is a guess. The states that are counted give no level in the gap.", "At a charge of 0, it has 4 Be at 1.78 Å, where S had 4 Be at 2.11 Å.", "Formation energy, not settled: 1.64 eV with the Fermi level in mid-gap (1.64 eV at the valence-band top and 1.64 eV at the conduction-band bottom), under the conditions of growth that favour the defect most, with chemical potentials, counted from the elements at 0 K, of −3.51 eV for O and 0.00 eV for S, in equilibrium with solid BeO from the Materials Project.", "At a charge of +2 and −2 at least one starting structure didn't settle, or rearranged the whole cell, and is left out.", "Another form of this crystal is 1 meV per atom lower, so this one may be unstable to a distortion that this supercell can't hold."]}, "run_times": {"this_property": ["Our DFT code, r²SCAN single point (40 atoms, 49 k-points): 8 s on 16 vCPUs (Intel Xeon).", "Our DFT code, HSE06 single point with band energies (40 atoms, 49 k-points, bands at 1 k-point): 2.0 min on 32 vCPUs (Intel Xeon).", "Our DFT code, r²SCAN single point with band energies (40 atoms, 100 k-points, bands at 4 k-points): 27 s on 16 vCPUs (Intel Xeon).", "Our DFT code, r²SCAN DFPT Γ-point phonons, permittivity and Born charges with their ground state (40 atoms, 49 k-points, 240-point k-mesh for the field's response in a reduced basis): 77 min on 16 vCPUs (Intel Xeon).", "pydefect, finite-size charge corrections, 10 runs: 9 to 24 s each on 4 vCPUs, summing to 2.3 min.", "Its runs, timed or not, include those on the perfect crystal, and any on an element, but not those behind its hull of competing phases."]}}